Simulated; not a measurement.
{"material": "amorphous SiO₂/largely crystalline HfO₂ with an oxide layer of 75% La and 25% Al", "family": "dipole layers between amorphous silica and largely crystalline hafnia", "design": {"dopant": "La", "codopant": "Al", "share": 25}, "added_cations_1e14_per_cm2": {"Al": 1.81, "La": 5.44}, "method": "Learned potentials made this structure. NEP89 quenched the two films, and PET-MAD relaxed them, and then, with every mass set to 25 u, melted the middle of the stack at 5000 K, held it at 3200 K for 4.5 ps, cooled it to 1400 K in 9 ps and then to 100 K, and relaxed it. r²SCAN at 500 eV (PAW, Γ point, dipole correction) then relaxed it for up to 12 steps, towards 0.12 eV/Å. Atoms tagged 0 stayed where the potentials put them, and those tagged 2 moved as one body. The undoped stacks' and crystalline oxides' values were calculated beforehand in the DFT code, with the same PAW files. A threshold shift is the vacuum step of a blank, which is the same stack with a layer of HfO₂, less this stack's.", "check_against_measurements": "This method missed its check: for six elements, differences between mean shifts were 0.32 V off, where 0.25 was allowed and predicting no change gives 0.44. That supports a large change's direction, and not its size. The other quantities are unchecked. Measured with Al alone, in other stacks: +40 mV for each 10¹⁴/cm² (Suarez-Segovia et al., IEEE Electron Device Letters), and +0.12 V for 0.56 nm of its oxide (Zheng et al., IEEE Transactions on Electron Devices, 2022).", "limits": "There is no silicon channel, gate metal or fixed charge, and the layer was put at the interface by hand. The potentials have no explicit long-range electrostatics. PET-MAD's energies favour large dipoles more than r²SCAN's do, so it probably exaggerates differences between layers. The slab's free faces can set its gap. The melt's height is fixed by an assumed volume for each oxide, which the added thickness mostly repeats.", "note": "This is one small glass. Its step scatters from glass to glass by 0.6 to 1.2 V, depending on the layer, so only the mean of many is a prediction. A state's shares are as the DFT code divides it among the atoms, and another division would give other shares.", "zero_of_the_shifts": "The blank only adds HfO₂ to HfO₂, which should shift nothing, yet its vacuum step lies 0.26 ± 0.05 V from that of the stack with no layer, for an unknown cause. So the zero of these shifts is unsure by about that much, and those from the blank were mostly more negative than the measured ones.", "threshold_shift_of_all_cells_V": {"mean": -0.486, "standard_error": 0.073, "cells": 128, "mean_from_the_stack_with_no_layer": -0.221}, "r2SCAN": {"vacuum_step_hafnia_less_silica_eV": -1.172, "slab_gap_eV": 4.109, "highest_filled_state_shares": {"O": 0.93, "Si": 0.0, "Hf": 0.03, "La": 0.03, "Al": 0.0}, "lowest_empty_state_shares": {"O": 0.43, "Si": 0.0, "Hf": 0.57, "La": 0.0, "Al": 0.0}, "threshold_shift_V": -0.353, "largest_force_left_eV_per_angstrom": 0.114, "dopants": {"Al": {"effective_coordination_number": 4.4, "oxygen_bond_angstrom": 1.812, "share_of_its_oxygens_on_Si": 0.56, "share_of_its_oxygens_on_Hf": 0.44}, "La": {"effective_coordination_number": 5.52, "oxygen_bond_angstrom": 2.436, "share_of_its_oxygens_on_Si": 0.37, "share_of_its_oxygens_on_Hf": 0.63}}, "Si_O_Si_bridges": 42, "oxygens_on_one_Si": 12, "O_O_bonds": 0}, "structure_from_the_learned_potentials": {"cell_angstrom": [10.5, 10.5, 29.0], "elements": "O Si Si O O O Si O O O O Si O Si Si O Si Si O O O Si Si O O O O O O O O O Si O O O Si Si O O O Si O O O O Si O Si O Si O O O O Si O O Si Si O O Si Si O O Si O Si O O O Hf O O Hf O O Hf O O O Hf Hf Hf O O Hf O O Hf O O Hf O O O Hf O O O O O O Hf Hf O O O O O O O O O O O Hf Hf O O O O O O Hf Hf O O Hf O O Hf Hf Hf O O O O Hf O Hf Hf Hf O O O O O La O La Al O La O La O O O O Al La La", "tags": "11011110011110101111101110110111100101000000001100000110011111001001000012212211222112212211122211111112211121121222122111212212221122222111122111111111111111111111", "positions_angstrom": [[1.411, 2.479, 9.534], [1.727, 8.038, 9.321], [0.545, 3.571, 8.702], [5.71, 9.24, 14.445], [0.038, 4.707, 9.706], [0.149, 4.201, 19.687], [7.778, 1.88, 13.007], [4.433, 6.752, 5.116], [5.133, 9.379, 5.612], [8.931, 9.468, 10.621], [4.868, 5.569, 9.369], [10.03, 6.076, 10.377], [6.688, 2.083, 11.86], [8.955, 9.348, 6.752], [5.96, 8.179, 13.233], [5.259, 4.156, 5.172], [1.003, 8.208, 13.635], [8.751, 9.408, 12.242], [0.558, 3.209, 11.848], [5.146, 1.917, 9.812], [9.757, 5.571, 11.913], [8.358, 6.497, 8.006], [2.453, 0.475, 13.129], [8.753, 3.201, 12.993], [4.673, 3.83, 11.637], [4.256, 7.725, 7.553], [8.681, 6.49, 9.585], [10.034, 8.736, 13.032], [6.817, 6.023, 7.929], [7.142, 1.92, 14.489], [1.871, 7.126, 12.868], [7.456, 8.511, 12.636], [5.86, 0.554, 9.289], [9.848, 2.943, 7.728], [9.446, 10.3, 7.966], [4.805, 8.117, 12.058], [4.066, 5.213, 5.55], [5.77, 2.994, 10.86], [5.896, 3.523, 7.582], [5.955, 1.586, 5.656], [10.474, 4.151, 5.439], [6.244, 3.152, 6.036], [1.408, 8.662, 7.789], [2.59, 8.597, 5.548], [10.284, 9.016, 5.827], [8.441, 7.936, 7.326], [10.062, 4.157, 12.7], [9.855, 1.294, 10.274], [6.064, 0.06, 6.27], [7.864, 3.404, 5.849], [1.165, 8.214, 6.256], [2.559, 4.74, 5.102], [1.379, 4.453, 7.605], [7.472, 0.78, 9.32], [1.423, 0.838, 11.896], [1.242, 4.994, 6.053], [0.971, 6.608, 6.085], [2.567, 6.616, 9.214], [0.715, 1.9, 10.91], [8.946, 0.183, 9.501], [5.424, 9.824, 10.175], [6.756, 3.998, 9.955], [9.262, 3.897, 6.514], [3.867, 6.323, 8.342], [2.599, 9.017, 10.235], [5.434, 0.229, 7.77], [4.122, 8.143, 5.955], [0.448, 7.403, 10.14], [6.134, 4.733, 8.643], [9.126, 5.378, 7.156], [7.634, 10.082, 6.113], [3.843, 5.244, 7.149], [2.252, 8.768, 16.395], [5.483, 7.697, 22.082], [5.482, 10.42, 21.888], [10.488, 0.807, 18.314], [8.983, 7.696, 22.08], [7.235, 5.21, 23.843], [7.337, 6.205, 17.916], [7.226, 7.85, 20.249], [8.985, 10.42, 21.888], [0.232, 2.77, 23.893], [8.983, 3.918, 23.47], [8.795, 3.402, 20.048], [7.172, 1.029, 18.338], [3.732, 5.211, 23.843], [8.981, 2.446, 22.08], [3.794, 6.082, 18.333], [3.732, 8.019, 23.895], [7.232, 2.769, 23.898], [9.149, 8.525, 19.911], [9.004, 7.534, 18.149], [5.487, 5.315, 17.374], [8.984, 9.167, 23.471], [0.233, 8.019, 23.894], [0.234, 10.461, 23.845], [0.232, 7.151, 20.254], [1.884, 2.996, 19.899], [3.007, 5.541, 16.567], [2.185, 7.584, 18.125], [7.726, 4.932, 19.43], [0.423, 9.663, 19.656], [5.752, 10.434, 19.233], [0.232, 5.211, 23.843], [1.984, 3.917, 23.469], [4.911, 5.998, 15.491], [2.804, 4.602, 19.11], [1.955, 1.696, 18.283], [7.233, 10.46, 23.845], [3.61, 1.873, 20.259], [3.962, 4.807, 14.232], [8.985, 5.17, 21.885], [1.872, 9.634, 13.945], [1.984, 10.419, 21.888], [5.484, 5.171, 21.887], [5.484, 2.446, 22.082], [8.61, 5.203, 16.832], [5.484, 3.917, 23.47], [7.232, 6.582, 22.369], [0.765, 7.836, 15.239], [9.389, 0.875, 16.442], [0.166, 1.741, 20.247], [1.984, 2.445, 22.08], [8.683, 10.143, 18.697], [3.733, 2.77, 23.896], [3.733, 1.33, 22.371], [3.951, 0.849, 18.542], [7.234, 8.018, 23.897], [1.982, 5.17, 21.886], [1.983, 9.166, 23.47], [7.383, 1.82, 20.243], [3.708, 10.197, 16.75], [0.232, 6.581, 22.369], [5.484, 9.167, 23.471], [0.232, 1.331, 22.37], [1.982, 7.697, 22.078], [3.733, 10.461, 23.846], [4.121, 7.772, 15.931], [3.458, 9.644, 19.602], [1.932, 8.455, 20.036], [8.831, 2.429, 18.263], [7.232, 1.331, 22.371], [3.732, 6.582, 22.369], [5.339, 8.67, 20.066], [3.759, 7.128, 20.262], [6.823, 7.313, 16.165], [6.727, 10.061, 16.721], [3.843, 0.102, 12.428], [0.788, 9.83, 17.107], [8.939, 9.176, 16.195], [0.165, 4.367, 14.163], [5.14, 0.903, 15.105], [4.066, 9.44, 11.13], [0.538, 3.749, 16.791], [2.162, 3.724, 15.243], [8.56, 0.439, 12.832], [9.03, 3.186, 15.841], [5.424, 1.826, 17.465], [5.771, 6.626, 13.713], [2.77, 1.571, 14.274], [5.37, 7.815, 18.254], [5.657, 8.623, 16.528], [3.85, 5.862, 12.14], [0.311, 5.67, 17.963]]}, "structure_after_r2SCAN": {"cell_angstrom": [10.5, 10.5, 29.0], "elements": "O Si Si O O O Si O O O O Si O Si Si O Si Si O O O Si Si O O O O O O O O O Si O O O Si Si O O O Si O O O O Si O Si O Si O O O O Si O O Si Si O O Si Si O O Si O Si O O O Hf O O Hf O O Hf O O O Hf Hf Hf O O Hf O O Hf O O Hf O O O Hf O O O O O O Hf Hf O O O O O O O O O O O Hf Hf O O O O O O Hf Hf O O Hf O O Hf Hf Hf O O O O Hf O Hf Hf Hf O O O O O La O La Al O La O La O O O O Al La La", "tags": "11011110011110101111101110110111100101000000001100000110011111001001000012212211222112212211122211111112211121121222122111212212221122222111122111111111111111111111", "positions_angstrom": [[1.387, 2.463, 9.531], [1.712, 8.062, 9.31], [0.545, 3.571, 8.702], [5.505, 9.31, 14.266], [0.07, 4.731, 9.697], [-0.291, 4.413, 19.472], [7.643, 1.887, 12.902], [4.433, 6.752, 5.116], [5.133, 9.379, 5.612], [8.752, 9.52, 10.522], [4.864, 5.566, 9.361], [10.018, 6.092, 10.352], [6.547, 2.013, 11.751], [8.955, 9.348, 6.752], [5.785, 8.19, 13.115], [5.259, 4.156, 5.172], [0.784, 8.185, 13.501], [8.572, 9.422, 12.131], [0.498, 3.208, 11.818], [5.046, 2.011, 9.696], [9.692, 5.578, 11.866], [8.358, 6.497, 8.006], [2.241, 0.464, 13.072], [8.62, 3.199, 12.809], [4.584, 3.827, 11.599], [4.256, 7.725, 7.553], [8.664, 6.489, 9.58], [9.87, 8.74, 12.848], [6.817, 6.023, 7.929], [6.957, 2.02, 14.354], [1.694, 7.146, 12.731], [7.304, 8.504, 12.56], [5.813, 0.648, 9.267], [9.848, 2.943, 7.728], [9.446, 10.3, 7.966], [4.668, 8.132, 11.915], [4.066, 5.213, 5.55], [5.681, 3.021, 10.802], [5.896, 3.523, 7.582], [5.955, 1.586, 5.656], [10.474, 4.151, 5.439], [6.244, 3.152, 6.036], [1.408, 8.662, 7.789], [2.59, 8.597, 5.548], [10.284, 9.016, 5.827], [8.441, 7.936, 7.326], [9.95, 4.146, 12.616], [9.746, 1.36, 10.226], [6.064, 0.06, 6.27], [7.864, 3.404, 5.849], [1.165, 8.214, 6.256], [2.559, 4.74, 5.102], [1.379, 4.453, 7.605], [7.42, 0.908, 9.223], [1.243, 0.774, 11.822], [1.242, 4.994, 6.053], [0.971, 6.608, 6.085], [2.587, 6.65, 9.239], [0.62, 1.903, 10.871], [8.86, 0.25, 9.439], [5.395, 9.978, 10.238], [6.736, 4.007, 9.965], [9.262, 3.897, 6.514], [3.867, 6.323, 8.342], [2.543, 9.104, 10.179], [5.434, 0.229, 7.77], [4.122, 8.143, 5.955], [0.425, 7.42, 10.098], [6.134, 4.733, 8.643], [9.126, 5.378, 7.156], [7.634, 10.082, 6.113], [3.843, 5.244, 7.149], [1.92, 8.906, 16.142], [5.021, 7.935, 21.796], [5.019, 10.658, 21.603], [10.115, 0.977, 18.003], [8.52, 7.934, 21.795], [6.772, 5.449, 23.557], [6.959, 6.444, 17.742], [6.788, 7.997, 19.905], [8.523, 10.658, 21.603], [-0.23, 3.008, 23.607], [8.52, 4.156, 23.184], [8.371, 3.592, 19.759], [6.728, 1.239, 18.09], [3.269, 5.449, 23.558], [8.518, 2.684, 21.795], [3.413, 6.243, 18.155], [3.269, 8.257, 23.61], [6.77, 3.007, 23.613], [8.719, 8.761, 19.627], [8.628, 7.785, 17.871], [5.126, 5.492, 17.256], [8.522, 9.405, 23.186], [-0.229, 8.257, 23.609], [-0.229, 10.7, 23.56], [-0.219, 7.373, 19.982], [1.434, 3.177, 19.604], [2.677, 5.69, 16.385], [1.802, 7.735, 17.885], [7.277, 5.112, 19.222], [-0.005, 9.865, 19.383], [5.322, 10.641, 18.982], [-0.231, 5.45, 23.558], [1.521, 4.155, 23.184], [4.579, 6.108, 15.355], [2.356, 4.792, 18.892], [1.58, 1.879, 17.958], [6.77, 10.698, 23.56], [3.162, 2.066, 19.975], [3.704, 4.806, 14.14], [8.522, 5.409, 21.6], [1.658, 9.618, 13.874], [1.521, 10.658, 21.603], [5.021, 5.409, 21.602], [5.021, 2.684, 21.797], [8.234, 5.417, 16.669], [5.021, 4.156, 23.184], [6.77, 6.82, 22.084], [0.465, 7.834, 15.079], [9.154, 1.069, 16.135], [-0.272, 1.934, 19.938], [1.521, 2.683, 21.795], [8.276, 10.371, 18.394], [3.27, 3.008, 23.61], [3.27, 1.569, 22.086], [3.534, 1.028, 18.26], [6.771, 8.257, 23.612], [1.519, 5.409, 21.601], [1.52, 9.405, 23.185], [6.935, 2.02, 19.977], [3.448, 10.285, 16.497], [-0.231, 6.819, 22.083], [5.021, 9.405, 23.186], [-0.231, 1.569, 22.085], [1.52, 7.935, 21.793], [3.27, 10.699, 23.561], [3.742, 7.894, 15.608], [3.014, 9.846, 19.335], [1.494, 8.647, 19.747], [8.363, 2.611, 17.966], [6.769, 1.569, 22.086], [3.27, 6.82, 22.084], [4.89, 8.88, 19.78], [3.316, 7.338, 20.014], [6.414, 7.477, 16.004], [6.344, 10.252, 16.496], [3.675, 0.131, 12.429], [0.452, 9.965, 16.868], [8.548, 9.391, 15.926], [-0.018, 4.368, 14.098], [4.886, 1.034, 14.828], [3.983, 9.522, 11.086], [0.176, 3.897, 16.72], [1.917, 3.729, 15.297], [8.4, 0.429, 12.789], [8.714, 3.406, 15.649], [4.988, 2.029, 17.175], [5.561, 6.646, 13.603], [2.487, 1.602, 14.183], [4.882, 8.044, 17.985], [5.229, 8.814, 16.258], [3.691, 5.855, 12.032], [-0.076, 5.914, 17.737]]}, "run_times": ["melt and quench of 2 cells with the learned potential PET-MAD, 64 runs (164 atoms): 2,437 to 4,564 s each on 4 vCPUs (AMD EPYC, Intel Xeon).", "r²SCAN relaxation, 128 runs (164 atoms): 139 to 1,220 s each on 16 vCPUs (AMD EPYC, Intel Xeon).", "HSE06 single point, 4 runs (164 atoms): 522 to 1,167 s each on 16 vCPUs (AMD EPYC, Intel Xeon)."]}